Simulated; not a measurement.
{"formula": "Sc6Ru7Al16", "space_group": "Fm-3m", "property": "phonon-limited electrical resistivity", "method": {"name": "An attempt at harmonic phonons and their coupling to the electrons by linear response in r²SCAN, without spin–orbit coupling, and then at the Boltzmann equation, whose result our own script scales to the converged plasma energy", "program": "dft", "known_error": "In our tests it gave 0.35 to 1.6 times the measured resistivities of 37 compounds, and typically 0.85 times. Those runs had passed the checks that this one failed."}, "notes": ["The DFT code relaxed the crystal again in r²SCAN, where its volume is the same. Linear response gave its harmonic phonons and their coupling to the electrons, on a mesh that stands for a supercell 12 Å wide. The electrons' smearing of 0.4 eV, with which the phonons were calculated, can hide a weak charge-density wave. For the sums over the Fermi surface, the phonons and their coupling were interpolated onto a much denser mesh."], "caution": "Some of these results are doubtful; see the notes after them.", "structure": {"cell": {"a": 12.315}, "sites": [["Sc", "24e", 0.289, 0, 0], ["Ru", "4a", 0, 0, 0], ["Ru", "24d", 0, 0.25, 0.25], ["Al", "32f", 0.1205, 0.1205, 0.1205], ["Al", "32f", 0.3351, 0.3351, 0.3351]], "relaxed_in": "r²SCAN", "starting_structure": "a calculated one from the Materials Project"}, "values": {"resistivity_300K_microohm_cm": null}, "ground_state": {"method": "r²SCAN", "program": "dft", "energy_above_hull_meV_per_atom": 11, "magnetic_order": "none"}, "notes_on_the_results": {"notes": ["No value is given. Its Fermi surface has features that are too fine for the mesh. There were 2 runs, in which the phonons' mesh, the k-points and the Fermi surface's mesh stood for supercells of the following widths. At 12, 37 and 99 Å, the Fermi surface wasn't well resolved, and λ was 0.70. At 12, 37 and 148 Å, the same happened. No larger mesh was tried, by our limits on a calculation's memory and time.", "The run's numbers follow all the same. They may be far off.", "By the Boltzmann equation, phonons give a perfect crystal 86.7 μΩ cm at 300 K.", "Carriers, in r²SCAN: a plasma energy of 2.54 eV, 0.82 states per eV per atom at the Fermi level, and a root mean square speed of 0.22 × 10⁶ m/s. The density of states is averaged over much less than 0.1 eV, and a mean over that range differs from it.", "Scattering: λ = 0.70, and λ_tr = 0.73 with each collision counted by how much it turns the current. Half of λ_tr comes from phonons under 20.6 meV. The lifetime, by Drude's formula, is 8.76 fs.", "In μΩ cm, the resistivity is 1207 λ_tr over the square of the plasma energy in eV, times 0.92 for how fully 300 K excites the phonons, and times 0.68 for the rest: the current favours the states that scatter least, and the bands change within kT of the Fermi level. With only the temperature and the phonons' excitation changed, as in Ziman's formula, it rises by 0.383% per K at 300 K, and falls to 10.7 μΩ cm at 77 K, where that formula errs high. Half of the resistivity at 77 K comes from phonons under 16.2 meV.", "The mean free path, weighted by the current, is 3.09 nm. A square wire 8 nm wide along an edge of the cubic cell would have 112 μΩ cm, if its walls scatter every electron diffusely. Wires in other directions may differ: in our two tests on cubic metals, they gave up to 7% more in NiAl, and about twice as much in ReO₃.", "By Drude's formula, the resistivity is scaled from the plasma energy on the Fermi surface's mesh to the converged one. The mean free path isn't scaled, and its change with the mesh isn't given. With an eighth of the points on the mesh for the Fermi surface, the resistivity comes out 3% higher, and the wire's differs by under 1%. The density of states on the mesh for the Fermi surface is 26% above the converged one, so λ is probably about as much too high. The figure that is given for the states at the Fermi level is the converged one, and not the mesh's. These numbers are from the run at 12, 37 and 148 Å. At q = (0.5, 0.5, 0.5) in the reciprocal axes of the cell that is given, where a distortion would double the primitive cell, the phonons are merely interpolated, so an instability there could be missed.", "The Fermi level lies on a narrow peak, where the density of states is 53% above its mean over about 0.2 eV either way. The smeared phonons don't feel that peak, and scattering would wash it out, so λ may be too high. Spin fluctuations are left out, and if they are strong here they would add to the resistivity."]}, "run_times": {"this_property": ["r²SCAN single point (29 atoms, 3×3×3 k-mesh): 9 s on 4 vCPUs (AMD EPYC).", "r²SCAN single point (29 atoms, 6×6×6 k-mesh): 8 s on 16 vCPUs (AMD EPYC).", "r²SCAN relaxation (29 atoms, 5×5×5 k-mesh, 3 steps): 10 s on 16 vCPUs (AMD EPYC).", "r²SCAN DFPT electron–phonon coupling with its ground state, Boltzmann resistivity and Eliashberg equations, 2 runs (29 atoms, 108 k-points, 4-point q-mesh): 4.4 h (6,912-point fine k- and q-mesh) and 6.7 h (2,048-point fine k- and q-mesh) on 60 vCPUs (Intel Xeon).", "Together these used 668 vCPU-hours."]}}